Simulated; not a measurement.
{"formula": "SrIr2GeAs", "space_group": "I4mm", "property": "orbital make-up of the electronic states", "method": {"name": "r²SCAN, with Löwdin's projections of the states", "program": "our DFT code", "known_error": "In our tests on 61 crystals, our DFT code and VASP agreed within 0.05 eV on a centre and 1 point on a share nine times in ten, but another choice of orbitals often changes a share by 10 to 60% of itself, and typically moves a centre by 0.1 eV, or by 0.3 for an early metal's d and 0.7 for a metal's p."}, "notes": ["Our DFT code projects the states on free atoms' orbitals, made orthogonal by Löwdin's method, and our own script averages over energy, so counts and shares are approximate.", "A shell's centre is the mean energy of the middle 80% of its filled states, over all its element's atoms, and its marks are the means around their 10% and 90% points. Its count includes its share of the bonds, so a formally empty shell has one too.", "Energies are from the Fermi level, and states are counted down to −12 eV, or −17 for Ge 4s, Ge 4p, As 4s and As 4p. A shell may have gaps between its marks, so its centre is a mean and needn't be a level. Weight in a distant band can pull a mark far out, and the centre too.", "Densities of states are of both spins, and are converged to about 5%, except beside narrow peaks and in dips. Those at the Fermi level are averaged over about 0.1 eV, so beside a steep edge they take in its tail.", "The rest of the states lies in shells that aren't named, such as most elements' outer s, or in no orbital, as between the atoms. Most metals' empty p shells aren't projected on, so their neighbours' counts and shares take in part of that weight.", "The empty d shell of Sr is projected on for the shares, and not for the counts.", "The d shell of Sr is wide enough to take in part of the neighbours' states, so its weight at the Fermi level can be too high.", "These states are calculated without spin–orbit coupling, which would split Ir 5d."], "structure": {"cell": {"a": 4.112, "c": 11.831}, "sites": [["Sr", "2a", 0, 0, 0], ["Ir", "4b", 0, 0.5, 0.2472], ["Ge", "2a", 0, 0, 0.3614], ["As", "2a", 0, 0, 0.6351]], "relaxed_in": "r²SCAN", "starting_structure": "a calculated one from the Open Quantum Materials Database"}, "values": {"filled_shells": {"Ir 5d": {"electrons_per_atom": 8.1, "centre_eV": -3.45, "lower_mark_eV": -6.0, "upper_mark_eV": -1.5}, "Ge 4s": {"electrons_per_atom": 1.6, "centre_eV": -9.27, "lower_mark_eV": -10.6, "upper_mark_eV": -2.6}, "Ge 4p": {"electrons_per_atom": 3.0, "centre_eV": -4.0, "lower_mark_eV": -6.4, "upper_mark_eV": -1.1}, "As 4s": {"electrons_per_atom": 1.7, "centre_eV": -12.31, "lower_mark_eV": -13.3, "upper_mark_eV": -5.1}, "As 4p": {"electrons_per_atom": 3.7, "centre_eV": -4.94, "lower_mark_eV": -6.8, "upper_mark_eV": -1.6}}, "states_at_the_fermi_level_per_eV_per_atom": 0.34, "mean_states_per_eV_per_atom_in_ranges_from_the_fermi_level": {"−1.5 to 0 eV": 0.36, "−0.3 to 0 eV": 0.33, "0 to 0.3 eV": 0.34, "0 to 1.5 eV": 0.57}, "shares_at_the_fermi_level_percent": {"Ir 5d": 33, "Sr 4d": 23, "Ge 4p": 16, "As 4p": 13, "As 4s": 2, "Ge 4s": 2, "the rest": 12}, "states_at_the_fermi_level_per_eV_per_atom_of_its_element": {"Sr 4d": 0.39, "Ir 5d": 0.28, "Ge 4s": 0.03, "Ge 4p": 0.27, "As 4s": 0.033, "As 4p": 0.22}}, "ground_state": {"method": "r²SCAN", "program": "our DFT code", "energy_above_hull_meV_per_atom": 26, "magnetic_order": "none"}, "notes_on_the_results": {"notes": ["Within 1.5 eV of the Fermi level the density of states, per eV and atom and averaged over about 0.1 eV, is highest (1.22) at +0.95 eV. It stays above half of that from +0.78 to +1.18 eV. Within 1.5 eV of the Fermi level it is lowest (0.24) at −0.60 eV."]}, "run_times": {"this_property": ["Our DFT code, r²SCAN single point with density of states, 2 runs (5 atoms, 9×9×9 k-mesh, 17×17×17 k-mesh for the density of states): 71 to 77 s each on 4 vCPUs (AMD EPYC).", "Of these, the runs added for the analysis of the shells (methods run: r²SCAN) used 4.7 vCPU-minutes.", "Of these, the runs added for the analysis of the Fermi level (methods run: r²SCAN) used 5.1 vCPU-minutes.", "A calculation may also rest on runs that weren't added for it."]}}